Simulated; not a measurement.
{"material": "amorphous SiO₂/largely crystalline HfO₂ with an oxide layer of 75% Nb and 25% Ac", "family": "dipole layers between amorphous silica and largely crystalline hafnia", "design": {"dopant": "Ac", "codopant": "Nb", "share": 75}, "added_cations_1e14_per_cm2": {"Ac": 1.81, "Nb": 5.44}, "method": "Learned potentials made this structure. NEP89 quenched the two films, and PET-MAD relaxed them, and then, with every mass set to 25 u, melted the middle of the stack at 5000 K, held it at 3200 K for 4.5 ps, cooled it to 1400 K in 9 ps and then to 100 K, and relaxed it. r²SCAN at 500 eV (PAW, Γ point, dipole correction) then relaxed it for up to 12 steps, towards 0.12 eV/Å. Atoms tagged 0 stayed where the potentials put them, and those tagged 2 moved as one body. The undoped stacks' and crystalline oxides' values were calculated beforehand in the DFT code, with the same PAW files. A threshold shift is the vacuum step of a blank, which is the same stack with a layer of HfO₂, less this stack's.", "check_against_measurements": "This method missed its check: for six elements, differences between mean shifts were 0.32 V off, where 0.25 was allowed and predicting no change gives 0.44. That supports a large change's direction, and not its size. The other quantities are unchecked. No measured shift was compared for Ac. No measured shift was compared for Nb.", "limits": "There is no silicon channel, gate metal or fixed charge, and the layer was put at the interface by hand. The potentials have no explicit long-range electrostatics. PET-MAD's energies favour large dipoles more than r²SCAN's do, so it probably exaggerates differences between layers. The slab's free faces can set its gap. The melt's height is fixed by an assumed volume for each oxide, which the added thickness mostly repeats.", "note": "This is one small glass. Its step scatters from glass to glass by 0.6 to 1.2 V, depending on the layer, so only the mean of many is a prediction. A state's shares are as the DFT code divides it among the atoms, and another division would give other shares.", "zero_of_the_shifts": "The blank only adds HfO₂ to HfO₂, which should shift nothing, yet its vacuum step lies 0.26 ± 0.05 V from that of the stack with no layer, for an unknown cause. So the zero of these shifts is unsure by about that much, and those from the blank were mostly more negative than the measured ones. This layer's mean shift is negative from the blank and positive from the stack with no layer, so the calculation doesn't show which way it moves a threshold.", "threshold_shift_of_all_cells_V": {"mean": -0.181, "standard_error": 0.074, "cells": 128, "mean_from_the_stack_with_no_layer": 0.084}, "r2SCAN": {"vacuum_step_hafnia_less_silica_eV": -1.215, "slab_gap_eV": 3.138, "highest_filled_state_shares": {"O": 0.95, "Si": 0.0, "Hf": 0.04, "Ac": 0.0, "Nb": 0.0}, "lowest_empty_state_shares": {"O": 0.32, "Si": 0.0, "Hf": 0.06, "Ac": 0.0, "Nb": 0.62}, "threshold_shift_V": -0.154, "largest_force_left_eV_per_angstrom": 0.1, "dopants": {"Ac": {"effective_coordination_number": 6.95, "oxygen_bond_angstrom": 2.621, "share_of_its_oxygens_on_Si": 0.31, "share_of_its_oxygens_on_Hf": 0.77}, "Nb": {"effective_coordination_number": 4.29, "oxygen_bond_angstrom": 1.902, "share_of_its_oxygens_on_Si": 0.12, "share_of_its_oxygens_on_Hf": 0.73}}, "Si_O_Si_bridges": 44, "oxygens_on_one_Si": 8, "O_O_bonds": 0}, "structure_from_the_learned_potentials": {"cell_angstrom": [10.5, 10.5, 30.0], "elements": "O O Si O O O O Si Si O O Si O O O Si O O Si Si Si O O Si O O O Si O O Si Si O O O O O Si Si O O O Si Si O O Si O O Si O O O O O O O O O Si O Si Si O O O O Si Si O O Si Hf O O O Hf Hf O O O Hf O Hf O Hf Hf O O Hf Hf O O O O Hf O O O O Hf Hf O Hf Hf O O O O O O O O O Hf Hf Hf Hf O O O O O Hf O O Hf O O O O Hf O O O Hf Hf O O O Hf O O O O Ac O O Nb O O Nb O O Ac O O O O O O Nb O Nb O O Nb Nb O O", "tags": "10001011101011000110110111110011001110110101000100010101111001010000100011221212111121222222212221121212211211221112122212211111111212221122122111111111111111111111111111", "positions_angstrom": [[9.482, 2.396, 10.914], [0.514, 7.755, 8.063], [7.578, 5.099, 6.101], [5.448, 2.96, 7.456], [10.168, 10.483, 11.272], [6.96, 9.418, 5.884], [0.033, 3.412, 13.092], [5.411, 3.025, 10.975], [2.551, 0.595, 9.465], [1.35, 4.02, 5.517], [6.569, 9.998, 17.672], [0.034, 3.964, 6.501], [1.189, 1.465, 9.598], [6.215, 8.41, 14.49], [3.249, 5.728, 5.747], [6.077, 6.374, 8.355], [7.47, 6.648, 5.528], [10.048, 5.955, 9.919], [10.181, 1.154, 10.126], [3.808, 7.034, 6.511], [1.582, 3.94, 13.12], [6.576, 2.151, 10.244], [5.039, 7.69, 5.683], [8.877, 9.484, 11.42], [8.375, 3.595, 15.295], [7.796, 10.258, 10.526], [4.752, 1.953, 12.034], [5.478, 5.96, 11.339], [6.71, 7.757, 7.788], [0.316, 5.029, 7.693], [6.597, 0.546, 9.825], [4.326, 0.356, 11.703], [4.504, 6.445, 7.885], [2.979, 3.756, 7.588], [9.686, 6.17, 12.573], [2.874, 0.288, 11.019], [8.121, 3.84, 12.819], [4.164, 3.02, 8.412], [9.165, 2.658, 12.495], [9.455, 8.151, 10.771], [4.05, 3.232, 5.264], [2.065, 5.968, 9.346], [5.555, 2.891, 5.849], [10.238, 6.843, 11.269], [9.461, 0.794, 8.695], [3.743, 1.508, 8.821], [9.966, 0.881, 7.166], [6.23, 7.01, 12.277], [0.534, 10.145, 6.853], [2.902, 4.169, 5.997], [2.411, 9.718, 8.592], [6.192, 6.126, 9.916], [6.595, 4.036, 5.337], [2.092, 4.517, 11.698], [0.008, 2.388, 6.889], [8.14, 8.92, 12.775], [6.252, 2.388, 17.647], [3.916, 6.338, 11.263], [1.353, 7.077, 11.524], [0.559, 6.25, 8.704], [9.084, 4.483, 5.936], [7.169, 7.742, 13.359], [1.488, 8.949, 7.507], [4.472, 3.709, 9.836], [8.576, 0.774, 6.356], [6.12, 1.372, 5.674], [6.996, 5.216, 7.637], [7.029, 0.372, 6.61], [2.384, 5.961, 10.937], [2.605, 8.134, 6.621], [6.599, 0.377, 8.235], [6.583, 7.89, 6.164], [9.359, 5.086, 14.211], [2.853, 8.985, 21.095], [6.518, 5.586, 24.727], [1.599, 0.338, 22.921], [4.015, 4.068, 20.624], [2.71, 9.085, 23.203], [4.353, 9.921, 12.978], [9.376, 3.836, 22.723], [5.244, 8.332, 19.384], [4.953, 3.99, 17.69], [1.676, 1.543, 17.52], [9.544, 3.963, 20.49], [4.076, 2.088, 24.692], [9.529, 3.666, 17.015], [0.123, 0.334, 24.309], [4.129, 0.338, 22.727], [9.324, 2.087, 24.683], [2.713, 2.087, 23.212], [7.96, 5.585, 23.2], [9.323, 5.59, 24.679], [6.519, 9.081, 24.728], [7.843, 6.514, 14.233], [1.267, 2.086, 24.736], [5.374, 0.332, 24.312], [4.126, 3.835, 22.728], [0.379, 3.675, 18.74], [4.153, 2.708, 16.269], [6.845, 3.833, 22.921], [1.681, 7.328, 20.567], [5.373, 7.333, 24.306], [6.134, 5.048, 16.54], [5.374, 3.834, 24.313], [7.962, 2.085, 23.205], [2.767, 5.638, 21.086], [4.272, 5.311, 14.179], [1.596, 3.836, 22.922], [8.0, 7.777, 18.881], [5.924, 0.387, 20.245], [9.373, 7.334, 22.716], [6.846, 0.334, 22.918], [3.121, 3.545, 18.883], [3.699, 0.144, 15.631], [7.175, 2.046, 19.46], [0.121, 3.835, 24.311], [5.107, 0.874, 16.905], [2.71, 5.587, 23.206], [1.265, 5.588, 24.73], [9.377, 0.339, 22.721], [0.744, 0.796, 14.953], [4.124, 7.333, 22.722], [6.518, 2.082, 24.732], [3.69, 0.203, 20.436], [8.168, 5.501, 21.068], [3.078, 2.156, 20.978], [10.102, 0.213, 20.679], [5.668, 3.354, 19.886], [6.618, 1.085, 15.29], [0.099, 5.997, 20.313], [0.192, 2.212, 20.694], [0.121, 7.335, 24.303], [2.443, 7.552, 18.734], [1.592, 7.336, 22.911], [4.076, 9.083, 24.678], [7.96, 9.084, 23.198], [4.298, 9.02, 14.721], [0.767, 3.37, 15.956], [6.844, 7.335, 22.91], [1.268, 9.082, 24.728], [8.994, 7.259, 20.575], [9.325, 9.086, 24.673], [4.074, 5.588, 24.683], [8.539, 0.354, 19.407], [2.807, 7.707, 14.735], [6.115, 3.526, 14.464], [7.972, 9.008, 21.11], [1.304, 5.232, 14.156], [1.651, 2.289, 19.181], [5.708, 4.385, 11.855], [9.137, 1.64, 16.793], [4.179, 7.187, 18.248], [8.818, 1.338, 13.379], [1.538, 0.39, 19.863], [7.508, 7.269, 16.529], [8.394, 3.634, 18.816], [3.992, 0.562, 18.54], [9.491, 5.62, 16.226], [4.77, 5.602, 19.099], [0.094, 8.674, 20.568], [4.804, 7.952, 16.662], [6.886, 9.419, 19.421], [8.16, 2.412, 21.127], [1.905, 1.926, 15.58], [5.311, 10.36, 10.518], [3.371, 5.583, 16.883], [2.894, 5.901, 15.105], [8.522, 0.746, 15.284], [2.521, 2.884, 13.874], [8.636, 9.501, 15.64]]}, "structure_after_r2SCAN": {"cell_angstrom": [10.5, 10.5, 30.0], "elements": "O O Si O O O O Si Si O O Si O O O Si O O Si Si Si O O Si O O O Si O O Si Si O O O O O Si Si O O O Si Si O O Si O O Si O O O O O O O O O Si O Si Si O O O O Si Si O O Si Hf O O O Hf Hf O O O Hf O Hf O Hf Hf O O Hf Hf O O O O Hf O O O O Hf Hf O Hf Hf O O O O O O O O O Hf Hf Hf Hf O O O O O Hf O O Hf O O O O Hf O O O Hf Hf O O O Hf O O O O Ac O O Nb O O Nb O O Ac O O O O O O Nb O Nb O O Nb Nb O O", "tags": "10001011101011000110110111110011001110110101000100010101111001010000100011221212111121222222212221121212211211221112122212211111111212221122122111111111111111111111111111", "positions_angstrom": [[9.602, 2.536, 10.936], [0.514, 7.755, 8.063], [7.578, 5.099, 6.101], [5.448, 2.96, 7.456], [10.174, 10.58, 11.286], [6.96, 9.418, 5.884], [0.194, 3.74, 13.09], [5.377, 3.138, 10.963], [2.548, 0.596, 9.466], [1.35, 4.02, 5.517], [6.793, 10.69, 17.809], [0.034, 3.964, 6.501], [1.2, 1.489, 9.569], [6.278, 8.653, 14.488], [3.249, 5.728, 5.747], [6.077, 6.374, 8.355], [7.47, 6.648, 5.528], [10.077, 6.014, 9.953], [10.191, 1.238, 10.127], [3.808, 7.034, 6.511], [1.733, 4.29, 13.186], [6.546, 2.256, 10.23], [5.039, 7.69, 5.683], [8.878, 9.591, 11.376], [8.655, 3.945, 15.322], [7.811, 10.427, 10.534], [4.647, 2.082, 11.958], [5.513, 6.09, 11.327], [6.71, 7.757, 7.788], [0.316, 5.029, 7.693], [6.58, 0.645, 9.823], [4.309, 0.472, 11.709], [4.504, 6.445, 7.885], [2.979, 3.756, 7.588], [9.803, 6.524, 12.593], [2.87, 0.274, 11.016], [8.284, 4.16, 12.792], [4.164, 3.02, 8.412], [9.324, 2.965, 12.502], [9.424, 8.283, 10.637], [4.05, 3.232, 5.264], [2.086, 5.999, 9.299], [5.555, 2.891, 5.849], [10.285, 7.046, 11.199], [9.461, 0.794, 8.695], [3.743, 1.508, 8.821], [9.966, 0.881, 7.166], [6.27, 7.1, 12.311], [0.534, 10.145, 6.853], [2.902, 4.169, 5.997], [2.411, 9.718, 8.592], [6.26, 6.183, 9.917], [6.595, 4.036, 5.337], [2.219, 4.774, 11.727], [0.008, 2.388, 6.889], [8.168, 9.034, 12.734], [6.469, 3.014, 17.782], [3.984, 6.56, 11.161], [1.406, 7.315, 11.356], [0.559, 6.25, 8.704], [9.084, 4.483, 5.936], [7.186, 7.9, 13.372], [1.488, 8.949, 7.507], [4.462, 3.792, 9.794], [8.576, 0.774, 6.356], [6.12, 1.372, 5.674], [6.996, 5.216, 7.637], [7.029, 0.372, 6.61], [2.447, 6.158, 10.87], [2.605, 8.134, 6.621], [6.599, 0.377, 8.235], [6.583, 7.89, 6.164], [9.576, 5.437, 14.231], [3.129, 9.713, 21.222], [6.808, 6.328, 24.853], [1.889, 1.08, 23.047], [4.273, 4.784, 20.74], [3.0, 9.827, 23.329], [4.383, 10.174, 13.073], [9.666, 4.579, 22.849], [5.476, 9.013, 19.522], [5.18, 4.628, 17.787], [1.922, 2.159, 17.647], [9.794, 4.672, 20.576], [4.366, 2.83, 24.818], [9.78, 4.157, 17.094], [0.414, 1.077, 24.435], [4.419, 1.081, 22.853], [9.615, 2.83, 24.809], [3.003, 2.83, 23.338], [8.25, 6.328, 23.326], [9.613, 6.333, 24.805], [6.81, 9.823, 24.854], [7.91, 6.734, 14.279], [1.557, 2.828, 24.862], [5.665, 1.074, 24.438], [4.417, 4.577, 22.854], [0.63, 4.324, 18.806], [4.4, 3.322, 16.368], [7.136, 4.576, 23.047], [1.947, 8.062, 20.693], [5.664, 8.075, 24.432], [6.369, 5.636, 16.625], [5.664, 4.576, 24.439], [8.252, 2.827, 23.331], [3.046, 6.383, 21.212], [4.36, 5.78, 14.275], [1.887, 4.578, 23.048], [8.234, 8.467, 18.989], [6.167, 1.054, 20.396], [9.664, 8.077, 22.842], [7.136, 1.076, 23.044], [3.365, 4.228, 19.016], [3.9, 0.695, 15.738], [7.408, 2.733, 19.589], [0.412, 4.578, 24.437], [5.315, 1.518, 16.998], [3.0, 6.33, 23.332], [1.556, 6.33, 24.856], [9.668, 1.082, 22.847], [0.852, 1.267, 15.159], [4.414, 8.075, 22.848], [6.809, 2.824, 24.858], [3.991, 0.928, 20.58], [8.451, 6.229, 21.189], [3.346, 2.875, 21.118], [10.337, 0.934, 20.803], [5.921, 4.038, 20.033], [6.806, 1.662, 15.396], [0.363, 6.727, 20.398], [0.447, 2.936, 20.808], [0.411, 8.077, 24.429], [2.699, 8.249, 18.857], [1.883, 8.078, 23.037], [4.366, 9.826, 24.804], [8.25, 9.827, 23.324], [4.444, 9.469, 14.897], [1.012, 3.868, 16.028], [7.134, 8.077, 23.036], [1.558, 9.825, 24.854], [9.263, 7.987, 20.69], [9.616, 9.828, 24.799], [4.365, 6.33, 24.809], [8.776, 1.051, 19.537], [2.953, 8.164, 14.914], [6.332, 4.101, 14.547], [8.243, 9.73, 21.235], [1.439, 5.622, 14.154], [1.909, 2.955, 19.294], [5.681, 4.505, 11.846], [9.345, 2.154, 16.955], [4.433, 7.858, 18.394], [9.015, 1.696, 13.467], [1.782, 1.106, 20.019], [7.797, 7.817, 16.557], [8.649, 4.279, 18.914], [4.228, 1.299, 18.682], [9.701, 6.069, 16.217], [5.033, 6.264, 19.203], [0.357, 9.406, 20.702], [5.071, 8.622, 16.814], [7.139, 10.09, 19.525], [8.42, 3.132, 21.246], [2.104, 2.351, 15.687], [5.327, 10.443, 10.562], [3.604, 6.214, 16.986], [2.992, 6.341, 15.225], [8.711, 1.322, 15.397], [2.674, 3.251, 13.96], [8.746, 10.057, 15.688]]}, "run_times": ["melt and quench of 2 cells with the learned potential PET-MAD, 64 runs (170 atoms): 3,037 to 6,193 s each on 4 vCPUs (AMD EPYC, Intel Xeon).", "r²SCAN relaxation, 128 runs (170 atoms): 350 to 2,711 s each on 16 vCPUs (AMD EPYC, Intel Xeon).", "HSE06 single point, 4 runs (170 atoms): 1,071 to 3,193 s each on 16 vCPUs (AMD EPYC, Intel Xeon)."]}